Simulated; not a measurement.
{"material": "amorphous In₈₃W₁₇ oxide", "family": "amorphous oxide semiconductors", "design": {"base": "In", "second": "W", "second_percent": 17, "third": null, "third_percent": 0, "fourth": null, "fourth_percent": 0}, "nominal_atomic_percent": {"In": 30.13, "O": 63.7, "W": 6.17}, "method": "The learned potential PET-MAD-S 1.6 cooled 6 melts of about 100 atoms (starting temperature 3000 to 3600 K) at 65 to 80 K/ps, with its pressure corrected to DFT's, to 45% of their starting temperature, and then to 300 K in a few ps. r²SCAN+rVV10 then relaxed each glass's atoms and volume at 0 K. Springs kept the hot anions from pairing. So fast a quench leaves more disorder than a real glass has, and the composition may really crystallise or unmix. VASP then calculated the cells in r²SCAN+rVV10 at one k-point, without spin. A cell counts as relaxed if no force is over 0.15 eV/Å. A learned potential proposes how the ions follow a strain or a field, and directions in which it slides are pinned. That can leave one cell's modulus a fifth too high. The moduli are Voigt's averages, an upper bound. Neighbours are counted within 1.32 times the cation's usual distance to its three nearest anions, and their means are over the cations. The mean bond length averages each kind of bond's median. The formation energy is from the elements' crystals and molecules, whose runs had their own cutoff and k-meshes, with no correction. The electrons' responses are plain r²SCAN's. ε∞ is from our DFT code, by perturbation theory on a 3×3×3 mesh, with the cells as VASP had relaxed them. The ions' part of κ is VASP's, with Born charges from a finite field at one k-point. The spectrum is VASP's, of independent electrons on a 3×3×3 mesh, with the empty bands raised by HSE06's shift. Tauc's line is fitted where α is 30,000 to 200,000 per cm, and no gap is given where it ends well below the cells' lowest transitions. The index is at 633 nm, from our DFT code's ε∞, with that spectrum's dispersion.", "check_against_measurements": {"summary": "Against measurements on dense films and bulk glasses of oxides and oxynitrides, this method's mean error, and its root-mean-square error in a change, were: density 1% low and 5% (45 cases); Young's modulus 18% low and 21% (29 cases); index 1% high and 3% (34 cases); dielectric constant κ 3% low and 37% (76 cases); Tauc gap 13% low and 23% (31 cases, and 1 with no value). Over amorphous materials of all sorts, they were 1% high and 2% for 50 bond lengths, and 1% high and 13% for 53 coordination numbers. No formation energy or thermal conductivity was compared. Those cases had ε∞ from VASP's finite field at one k-point, so the index and κ with our DFT code's ε∞ haven't been compared with measurements.", "properties": {"density": {"bar": "met", "least_change_taken_as_resolved": "12%"}, "Young's modulus": {"bar": "missed, with an error in a change of 21% (23% among films), against a bar of 11% and 64% for predicting no change", "least_change_taken_as_resolved": "26%"}, "refractive index": {"bar": "missed, with an error in a change of 4.1% among films, against a bar of 3.5% and 19% for predicting no change", "least_change_taken_as_resolved": "7%"}, "dielectric constant κ": {"bar": "missed, with an error in a change of 37% (45% among films), against a bar of 15% and 90% for predicting no change", "least_change_taken_as_resolved": "57%"}, "mean bond length": {"bar": "missed, with an error in a change of 2.7% among films, against a bar of 2% and 22% for predicting no change", "least_change_taken_as_resolved": "4%"}, "mean coordination number": {"bar": "missed, with an error in a change of 13% (15% among films), against a bar of 10% and 69% for predicting no change", "least_change_taken_as_resolved": "17%"}}}, "density_g_per_cm3": {"mean": 7.021, "standard_error": 0.059, "cells": 6}, "youngs_modulus_gpa": {"mean": 92.733, "standard_error": 2.716, "cells": 6}, "refractive_index": {"mean": 2.161, "standard_error": 0.013, "cells": 4}, "static_dielectric_constant": {"mean": 18.056, "standard_error": 1.523, "cells": 4}, "tauc_gap_ev": {"mean": 3.121, "standard_error": 0.076, "cells": 4}, "mean_coordination": {"mean": 5.645, "standard_error": 0.055, "cells": 6}, "mean_bond_length_angstrom": {"mean": 2.113, "standard_error": 0.004, "cells": 6}, "formation_energy_ev_per_atom": {"mean": -1.897, "standard_error": 0.003, "cells": 6}, "reuss_lower_bound_on_youngs_modulus_gpa": 80.92, "neighbours": {"In": {"O": {"number": 5.683, "median_distance_angstrom": 2.159}}, "O": {"In": {"number": 2.685, "median_distance_angstrom": 2.159}, "W": {"number": 0.53, "median_distance_angstrom": 1.881}}, "W": {"O": {"number": 5.459, "median_distance_angstrom": 1.881}}}, "spectrum": {"note": "Near and below the gap it includes the defect states that so fast a quench leaves.", "photon_energy_ev": [2.1, 2.6, 3.1, 3.6, 4.1, 4.6, 5.1, 5.6, 6.1], "epsilon_2": [0.0, 0.0, 0.047, 0.323, 0.914, 1.659, 2.666, 3.575, 3.781]}, "notes_on_the_results": {"remarks": ["HSE06's highest filled and lowest empty levels at Γ, which may be a defect's, lie 2.69, 2.99, 2.88, 2.84 eV apart in the cells. It puts the six levels on each side of the gap 1.06 eV further apart, on average, than r²SCAN does.", "Tauc's line is fitted to the cells' mean r²SCAN spectrum of independent electrons, raised by that much, where α is 30,000 to 200,000 cm⁻¹. α first reaches 10,000 cm⁻¹ at 3.40 eV and 100,000 cm⁻¹ at 4.30 eV.", "The cells' own indices are 2.122, 2.175, 2.167, 2.178, and those cells' mean density is 7.020 g/cm³."]}, "run_times": ["r²SCAN response to a field in our DFT code, 4 runs (99 atoms): 32 to 37 s each on one H100."]}